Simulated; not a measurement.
{"formula": "CoPO4", "space_group": "Cmcm", "property": "relaxed structure and formation energy", "method": {"name": "r²SCAN+U (U = 2.3 eV on Co)", "program": "dft", "known_error": "On oxides and halides with a U in our tests, it missed measured formation enthalpies by 0.03 eV per atom and volumes by 1% on average. Its competing phases and elements may have used any of our builds. Put on one zero, their energies agreed within 0.13 meV per atom in nine of ten, but about one magnetic run in fifty ended in another state."}, "notes": ["A learned potential took the relaxation's first steps, and DFT finished it. No distortion of lower symmetry was looked for, except any that an order of spins or orbitals brings, so the crystal may be unstable against one.", "The hull is built from a list of measured and predicted phases of these elements, in the same method. Most of those were relaxed by a learned potential and then loosely by DFT, which in a few left the potential's cell as it was.", "The energies of the metals with a U, and of O₂, F₂ and Cl₂, each have a shift that is fitted to measured formation enthalpies.", "A label such as O1 counts that element's sites, in the structure's order.", "The formation energy is relative to Co's fitted energy, black P (measured enthalpies usually start from red P or else from white P, which lies higher) and O₂'s fitted energy.", "The relaxed crystal is itself among the listed phases, one from the Materials Project.", "Its gap is called direct or indirect in the zone of the magnetic cell, which is twice as large as the crystal's primitive cell and folds its bands.", "In our tests on oxides, the gap in r²SCAN with a U missed measured ones by 0.5 eV on average, and was about as often too wide as too narrow.", "r²SCAN+U can choose the wrong magnetic order, or give one to a crystal that really has none."], "caution": "Some of these results are doubtful; see the notes after them.", "structure": {"cell": {"a": 5.252, "b": 7.695, "c": 6.306}, "sites": [["Co", "4a", 0, 0, 0], ["P", "4c", 0, 0.3499, 0.25], ["O", "8f", 0, 0.2383, 0.0495], ["O", "8g", 0.2427, 0.4643, 0.25]], "relaxed_in": "r²SCAN+U (U = 2.3 eV on Co)", "before_relaxation": {"source": "a calculated one from the Open Quantum Materials Database", "space_group": "Cmcm", "cell": {"a": 5.244, "b": 7.658, "c": 6.239}, "sites": [["Co", "4a", 0, 0, 0], ["P", "4c", 0, 0.3525, 0.25], ["O", "8f", 0, 0.2415, 0.0451], ["O", "8g", 0.2433, 0.4692, 0.25]]}}, "values": {"formation_energy_eV_per_atom": -1.941, "energy_above_hull_meV_per_atom": 15, "band_gap_eV": 1.39, "gap_is_direct": false, "least_direct_gap_eV": 1.54, "density_g_per_cm3": 4.01, "volume_Å3_per_atom": 10.62, "magnetic_order": "antiferromagnetic", "kind_of_order_is_decided_in_this_method": false, "net_moment_μB_per_formula_unit": 0.0, "dimensions_of_bonding": 3, "is_polar": false, "nearest_neighbours_Å": {"P–O": 1.53, "Co–O": 1.86}, "neighbours": {"Co": "6 O (2 at 1.86 and 4 at 2.09 Å, the nearest two 180° apart) [CoO₆ octahedron, uneven bonds, angles 80 to 100°]", "P": "4 O (2 at 1.53 and 2 at 1.55 Å)", "O1": "1 P at 1.53 Å and 1 Co at 1.86 Å (P–O–Co 134°)", "O2": "1 P at 1.55 Å and 2 Co at 2.09 Å"}, "shortest_distances_of_other_pairs_Å": {"Co–Co": 3.15}, "lowest_mixture_of_other_formulas": [{"formula": "Co2P2O7", "space_group": "P2_1/c", "share_of_atoms": 0.917, "formation_energy_eV_per_atom": -2.133, "structure_is_from": "the Materials Project"}, {"formula": "O2", "share_of_atoms": 0.083}], "energy_above_that_mixture_meV_per_atom": 15}, "notes_on_the_results": {"notes": ["Through its 6 O, Co shares edges with 2 Co, and corners with 6 P. Through its 4 O, P shares corners with 6 Co.", "Another structure of this formula, one from the Materials Project in space group Pnma, lies 7 meV per atom above the crystal.", "Occupations of the d shells' natural orbitals, out of 1 for each spin, with U = 2.3 eV on Co: Co, majority 1.00 × 3, 0.99 × 2 and minority 1.00, 0.33, 0.25, 0.15, 0.12.", "The electrons with a U may settle in several states, and this is the lowest that a search found in this cell."]}, "run_times": {"relaxation_and_ground_state": ["The learned potential PET-OMat, first guess at the structure, which DFT may not use (12 atoms): 11 s on 4 vCPUs (AMD EPYC).", "r²SCAN+U single point, 18 runs: from 6 s (12 atoms, 48 k-points, light settings) to 21 s (12 atoms, 320 k-points, spin-polarised) on 4 vCPUs, summing to 3.6 min.", "r²SCAN+U single point (24 atoms, 144 k-points, spin-polarised): 10 s on 16 vCPUs (AMD EPYC).", "r²SCAN+U search for the lowest filling of the orbitals, 3 runs (spin-polarised, light settings): from 20 s (24 atoms, 12 k-points) to 62 s (12 atoms, 24 k-points) on 4 vCPUs, summing to 1.8 min.", "r²SCAN+U relaxation, 3 runs (12 atoms): from 10 s (96 k-points, 2 steps) to 19 s (72 k-points, spin-polarised, 6 steps) on 4 vCPUs, summing to 41 s.", "r²SCAN+U relaxation, 2 runs (spin-polarised): 16 s (12 atoms, 320 k-points, 7 steps) and 23 s (24 atoms, 144 k-points, 6 steps) on 16 vCPUs (AMD EPYC).", "r²SCAN+U single point with band energies, 2 runs (24 atoms, 144 k-points, spin-polarised): 21 s (bands at 72 k-points) and 21 s (bands at 32 k-points) on 16 vCPUs (AMD EPYC).", "Together these used 49 vCPU-minutes."]}}